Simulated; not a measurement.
{"formula": "Hf2VNi2Pd2As4", "space_group": "Pm", "property": "plasma frequency and Fermi velocity", "method": {"name": "r²SCAN", "program": "The DFT code and BoltzTraP2 26.3.1", "known_error": "In our tests on 28 metals, its plasma frequencies missed the measured ones by 13% in the median and were mostly too high, most of all in the magnets Fe and FeSn, at 1.7 and 2.6 times the measured."}, "notes": ["BoltzTraP2 interpolated the bands from 428 irreducible k-points. The sums over the Fermi surface are at 300 K, without spin–orbit coupling. The plasma frequency is Drude's, unscreened. All electrons are taken to have one mean free path λ, which isn't calculated. Correlations that make electrons heavier are left out.", "These are the figures of the magnetic order that is given, and can change much with that order.", "The remaining notes are on the crystal's structure and ground state.", "r²SCAN can give a metal moments that are too large, or that the real one lacks, and can choose the wrong order."], "values": {"plasma_frequency_eV": 1.37, "rms_fermi_velocity_1e5_m_per_s": 2.15, "resistivity_times_mean_free_path_1e-16_ohm_m2": 58.6, "lowest_plasma_frequency_eV": 0.61, "highest_plasma_frequency_eV": 2.0, "resistivity_times_mean_free_path_along_best_axis_1e-16_ohm_m2": 28.4, "resistivity_times_mean_free_path_along_worst_axis_1e-16_ohm_m2": 250}, "structure": {"cell": {"a": 6.342, "b": 3.842, "c": 7.345, "beta": 90.75}, "sites": [["Hf", "1a", 0, 0, 0], ["Hf", "1b", 0.0767, 0.5, 0.6121], ["V", "1a", 0.5155, 0, 0.1293], ["Ni", "1a", 0.9111, 0, 0.3596], ["Ni", "1b", 0.1565, 0.5, 0.2495], ["Pd", "1a", 0.3901, 0, 0.7302], ["Pd", "1b", 0.6924, 0.5, 0.8731], ["As", "1a", 0.2952, 0, 0.4025], ["As", "1a", 0.7844, 0, 0.6614], ["As", "1b", 0.2948, 0.5, 0.9511], ["As", "1b", 0.77, 0.5, 0.2161]], "relaxed_in": "r²SCAN", "starting_structure": "a calculated one from the Open Quantum Materials Database"}, "ground_state": {"method": "r²SCAN", "program": "dft", "energy_above_hull_meV_per_atom": 21, "magnetic_order": "antiferromagnetic"}, "notes_on_the_results": {"notes": ["The plasma frequency is 2.00 eV along b, 1.14 along a and 0.61 normal to the ab plane, with a root mean square of 1.37. On their own k-mesh, these sums have 0.25 states per eV and atom at the Fermi level.", "The resistivity times λ is 28.4 × 10⁻¹⁶ Ω m² along b, 83.2 along a and 250 normal to the ab plane, with a harmonic mean of 58.6."]}, "run_times": {"this_property": ["r²SCAN single point with band energies, 6 runs (22 atoms, 256 k-points, spin-polarised): from 1.8 min (bands at 65 k-points) to 6.1 min (bands at 320 k-points) on 16 vCPUs (AMD EPYC), summing to 23 min.", "BoltzTraP2, band interpolation and Boltzmann transport, 3 runs (22 atoms, 18 bands): from 3 s (65 irreducible k-points) to 4 s (428 irreducible k-points) on 4 vCPUs (Intel Xeon), summing to 10 s.", "Together these used 6.1 vCPU-hours."]}}